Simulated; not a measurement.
{"formula": "ScMgIrPt", "space_group": "F-43m", "property": "plasma frequency and Fermi velocity", "method": {"name": "r²SCAN", "program": "The DFT code and BoltzTraP2 26.3.1", "known_error": "In our tests on 28 metals, its plasma frequencies missed the measured ones by 13% in the median and were mostly too high, most of all in the magnets Fe and FeSn, at 1.7 and 2.6 times the measured."}, "notes": ["BoltzTraP2 interpolated the bands from 4735 irreducible k-points. The sums over the Fermi surface are at 300 K, without spin–orbit coupling. The plasma frequency is Drude's, unscreened. All electrons are taken to have one mean free path λ, which isn't calculated. Correlations that make electrons heavier are left out."], "values": {"plasma_frequency_eV": 3.82, "rms_fermi_velocity_1e5_m_per_s": 6.16, "resistivity_times_mean_free_path_1e-16_ohm_m2": 22.9}, "structure": {"cell": {"a": 6.353}, "sites": [["Sc", "4a", 0, 0, 0], ["Mg", "4b", 0.5, 0.5, 0.5], ["Ir", "4c", 0.25, 0.25, 0.25], ["Pt", "4d", 0.75, 0.75, 0.75]], "relaxed_in": "r²SCAN", "starting_structure": "a calculated one from the Alexandria database"}, "ground_state": {"method": "r²SCAN", "program": "dft", "energy_above_hull_meV_per_atom": 59, "magnetic_order": "none"}, "notes_on_the_results": {"notes": ["On their own k-mesh, these sums have 0.24 states per eV and atom at the Fermi level.", "The remaining notes are on the crystal's structure and ground state.", "Spin–orbit coupling takes the ground state's density of states at the Fermi level from 0.26 to 0.19 per eV per atom."]}, "run_times": {"this_property": ["r²SCAN single point with band energies, 9 runs (4 atoms, 9×9×9 k-mesh): from 8 s (bands at 286 k-points) to 32 s (bands at 320 k-points) on 4 vCPUs (Intel Xeon), summing to 2.9 min.", "r²SCAN single point with band energies, 3 runs (4 atoms, 9×9×9 k-mesh): from 19 s (bands at 1,771 k-points) to 25 s (bands at 2,368 k-points) on 16 vCPUs (Intel Xeon), summing to 65 s.", "BoltzTraP2, band interpolation and Boltzmann transport, 5 runs (4 atoms, 5 bands): from 7 s (120 irreducible k-points) to 56 s (1,771 irreducible k-points) on 4 vCPUs (AMD EPYC), summing to 97 s.", "BoltzTraP2, band interpolation and Boltzmann transport (4 atoms, 5 bands, 4,735 irreducible k-points): 5.2 min on 32 vCPUs (AMD EPYC).", "Together these used 3.4 vCPU-hours."]}}